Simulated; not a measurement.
{"material": "amorphous Al₂Zn₂O₅ on GaN", "family": "amorphous insulators on GaN and silicon carbide", "design": {"channel": "GaN", "host": "Zn", "guest": "Al", "share": 0.5, "nitrogen": 0}, "what": "one cell of amorphous Al₂Zn₂O₅", "formula": "Al30Zn30O75", "method": "Quenched from the melt with the learned potential PET-MAD, which also gave the vibrations, and relaxed with its cell in r²SCAN (our DFT code). The gap with vibrations is from one snapshot, so its difference from the gap at rest is noisy. A gap is at Γ. It passes over one filled level for every 20 anions, and up to as many empty ones that are spread over fewer than ten atoms. The optical permittivity is from r²SCAN in VASP.", "check_against_measurements": {"summary": "Barriers for holes were compared with 18 photoemission values from three groups, mostly of simple oxides on GaN. A change of insulator within one group's values was 0.63 eV off, against 1.03 eV for predicting no change, but among the metal oxides alone it was hardly better than predicting no change. Barriers for electrons failed the same check (1.6 eV off, no better than no change), and oxynitrides, the interface's own dipole and the other properties are unchecked.", "properties": {"barrier for holes": {"bar": "missed, with an error in a change of 0.63 eV, where 0.5 was allowed and predicting no change gives 1.03", "least_change_taken_as_resolved": "0.65 eV"}}, "failed": {"barrier for electrons": "an error in a change of 1.63 eV, against a bar of 0.50 and 1.60 for predicting no change"}}, "known_limit": "Against 12 measured cases on GaN and SiC, ten of this method's conduction edges were within about 0.8 eV, as often high as low. MgO's was about 3 eV too low, and that of an oxide of Al and Ti 1.5 eV too high. So a change in the barrier for electrons between insulators was no better than predicting none.", "caveats": ["By our own rule, a cell is partly crystallised if its cations' strongest Bragg peak is over half a perfect crystal's. Glassy ones have 0.15 to 0.4 of it, and some lie between.", "The hybrid's gaps of these glasses can miss those of real films by about 2 eV either way. Silica's is 9.9 eV against a measured 8.9 (Afanas'ev and Stesmans, 2000), and MgO's barriers on GaN are 2.3 eV for holes and 0.1 for electrons, against a measured 1.2 and 2.8 (Supardan and colleagues, 2019)."], "quench_ps": 15.3, "partly_crystallised": false, "density_g_cm3": 3.697, "optical_permittivity_zz": 2.889, "gap_ev": {"r2scan": 2.706, "hse06": 3.927, "dielectric_dependent_pbe0": 5.625, "dielectric_dependent_pbe0_with_vibrations": 5.522}, "cations": {"Al": {"anions_around": 4.133, "median_bond_angstrom": 1.767}, "Zn": {"anions_around": 3.933, "median_bond_angstrom": 1.991}}, "largest_force_left_ev_angstrom": 0.037, "structure_from_learned_potential": {"lattice_angstrom": [[12.2, 0.0, 0.0], [0.0, 12.2, 0.0], [0.0, 0.0, 12.2]], "sites_fractional": [["Al", 0.0606, 0.5891, 0.164], ["Zn", 0.8456, 0.0994, 0.2154], ["Al", 0.6773, 0.331, 0.8044], ["O", 0.3612, 0.6381, 0.5374], ["Al", 0.0679, 0.3794, 0.3656], ["Zn", 0.9092, 0.2293, 0.4558], ["Al", 0.1596, 0.9926, 0.8248], ["Zn", 0.1687, 0.8067, 0.2848], ["O", 0.5713, 0.8981, 0.7194], ["O", 0.1366, 0.4242, 0.7072], ["Zn", 0.4038, 0.9141, 0.7795], ["Zn", 0.887, 0.5716, 0.9675], ["Zn", 0.1555, 0.3306, 0.5714], ["O", 0.3834, 0.4875, 0.3499], ["O", 0.9395, 0.5267, 0.114], ["Al", 0.073, 0.7311, 0.9323], ["Zn", 0.0794, 0.0422, 0.3684], ["O", 0.5796, 0.521, 0.1557], ["Al", 0.3158, 0.7665, 0.5845], ["Al", 0.6378, 0.3917, 0.1976], ["O", 0.4554, 0.0802, 0.2101], ["O", 0.608, 0.3851, 0.3414], ["O", 0.94, 0.4887, 0.8422], ["O", 0.1798, 0.4651, 0.9112], ["O", 0.3008, 0.8708, 0.2295], ["Al", 0.8079, 0.7834, 0.9406], ["Zn", 0.3774, 0.7866, 0.991], ["O", 0.355, 0.8895, 0.5218], ["O", 0.8073, 0.1255, 0.0616], ["O", 0.6987, 0.097, 0.7035], ["Zn", 0.7352, 0.9454, 0.7282], ["Al", 0.6384, 0.5921, 0.8463], ["O", 0.7085, 0.9937, 0.2204], ["Zn", 0.1088, 0.3704, 0.0251], ["O", 0.8218, 0.1874, 0.3399], ["O", 0.5621, 0.2811, 0.1423], ["O", 0.7243, 0.2776, 0.5337], ["Zn", 0.4013, 0.6128, 0.8183], ["Al", 0.2357, 0.5634, 0.0139], ["O", 0.2665, 0.0022, 0.7208], ["O", 0.4237, 0.279, 0.4458], ["O", 0.458, 0.0926, 0.8109], ["Zn", 0.7269, 0.9907, 0.0381], ["Zn", 0.9623, 0.8996, 0.7751], ["O", 0.981, 0.9078, 0.6117], ["Al", 0.2577, 0.3805, 0.7805], ["Al", 0.0878, 0.1893, 0.1966], ["O", 0.7445, 0.8382, 0.0552], ["O", 0.5325, 0.4568, 0.5427], ["Zn", 0.5833, 0.7926, 0.4012], ["Al", 0.2461, 0.1766, 0.9784], ["O", 0.5648, 0.277, 0.7285], ["O", 0.0481, 0.7084, 0.2483], ["O", 0.11, 0.8917, 0.4081], ["Al", 0.4597, 0.0557, 0.9533], ["Al", 0.5758, 0.0247, 0.2691], ["Al", 0.913, 0.3866, 0.1537], ["O", 0.1659, 0.484, 0.1363], ["Al", 0.0641, 0.643, 0.3781], ["Zn", 0.3159, 0.0222, 0.2733], ["Al", 0.4261, 0.8011, 0.2339], ["O", 0.2099, 0.6662, 0.3802], ["Al", 0.0111, 0.0522, 0.6206], ["O", 0.2981, 0.6703, 0.9268], ["O", 0.0173, 0.3141, 0.2432], ["O", 0.583, 0.1105, 0.3855], ["Al", 0.2918, 0.2341, 0.3609], ["O", 0.7637, 0.795, 0.6402], ["O", 0.6807, 0.4707, 0.7901], ["Al", 0.5583, 0.1329, 0.7155], ["O", 0.4114, 0.9213, 0.9376], ["O", 0.4934, 0.0909, 0.5933], ["Al", 0.483, 0.4041, 0.4121], ["Al", 0.6261, 0.7735, 0.6655], ["O", 0.5502, 0.7668, 0.5444], ["Zn", 0.7249, 0.8337, 0.2073], ["Al", 0.0771, 0.5067, 0.8086], ["O", 0.697, 0.7267, 0.3143], ["O", 0.3389, 0.0966, 0.4209], ["O", 0.4621, 0.7272, 0.1138], ["Zn", 0.251, 0.0075, 0.5423], ["O", 0.3729, 0.4699, 0.7608], ["O", 0.358, 0.7634, 0.7271], ["O", 0.3507, 0.2872, 0.2346], ["O", 0.1146, 0.0862, 0.5261], ["Zn", 0.4924, 0.93, 0.5796], ["O", 0.7997, 0.5375, 0.59], ["O", 0.5244, 0.8911, 0.2915], ["O", 0.208, 0.0483, 0.9415], ["O", 0.1614, 0.2304, 0.0796], ["O", 0.3855, 0.1636, 0.0233], ["O", 0.0027, 0.0783, 0.233], ["Zn", 0.5, 0.602, 0.5989], ["Al", 0.3422, 0.6167, 0.3967], ["O", 0.1959, 0.1407, 0.2854], ["O", 0.988, 0.7035, 0.4871], ["Zn", 0.8505, 0.2461, 0.9626], ["Zn", 0.6971, 0.4308, 0.5473], ["Zn", 0.6842, 0.2378, 0.3832], ["O", 0.8051, 0.3018, 0.7385], ["O", 0.775, 0.3746, 0.177], ["O", 0.5764, 0.6557, 0.7294], ["Zn", 0.3066, 0.438, 0.209], ["Zn", 0.8395, 0.4657, 0.7257], ["O", 0.0414, 0.5136, 0.3269], ["O", 0.2555, 0.2598, 0.862], ["O", 0.0917, 0.6483, 0.8127], ["O", 0.5238, 0.5948, 0.931], ["O", 0.3602, 0.5184, 0.0791], ["O", 0.3002, 0.2899, 0.6569], ["Zn", 0.3146, 0.1562, 0.7465], ["O", 0.5908, 0.0601, 0.0031], ["Zn", 0.8486, 0.684, 0.5655], ["Zn", 0.2005, 0.7465, 0.7606], ["O", 0.9376, 0.7328, 0.9675], ["Al", 0.4839, 0.5866, 0.0665], ["Al", 0.4376, 0.2102, 0.1512], ["O", 0.1101, 0.8547, 0.856], ["O", 0.8981, 0.1331, 0.5892], ["Zn", 0.5955, 0.6252, 0.2644], ["O", 0.4479, 0.6936, 0.3295], ["O", 0.9591, 0.324, 0.0314], ["Al", 0.0616, 0.824, 0.5272], ["O", 0.1744, 0.7797, 0.6044], ["Al", 0.7836, 0.1996, 0.6416], ["O", 0.0102, 0.3381, 0.4915], ["Al", 0.4685, 0.144, 0.464], ["Zn", 0.6557, 0.1964, 0.0488], ["O", 0.2017, 0.3373, 0.4067], ["O", 0.0412, 0.0468, 0.7622], ["O", 0.8237, 0.8933, 0.8465], ["O", 0.7028, 0.2865, 0.9336], ["O", 0.7506, 0.6558, 0.9054], ["O", 0.127, 0.6608, 0.046], ["Zn", 0.4481, 0.3669, 0.6617]]}, "structure_after_r2scan": {"lattice_angstrom": [[12.127, 0.214, -0.099], [0.214, 12.117, -0.014], [-0.099, -0.014, 12.142]], "sites_fractional": [["Al", 0.0554, 0.5974, 0.1624], ["Zn", 0.8417, 0.1042, 0.2153], ["Al", 0.6679, 0.3349, 0.8156], ["O", 0.3576, 0.6368, 0.5391], ["Al", 0.0626, 0.3835, 0.3669], ["Zn", 0.8989, 0.2393, 0.4614], ["Al", 0.1629, 0.9918, 0.8277], ["Zn", 0.1698, 0.8098, 0.2864], ["O", 0.5728, 0.8918, 0.7039], ["O", 0.1333, 0.4254, 0.7057], ["Zn", 0.4129, 0.9105, 0.7738], ["Zn", 0.8847, 0.5742, 0.9624], ["Zn", 0.1532, 0.3318, 0.5711], ["O", 0.3768, 0.4865, 0.3515], ["O", 0.9223, 0.5436, 0.1223], ["Al", 0.0689, 0.7345, 0.931], ["Zn", 0.0771, 0.0477, 0.3711], ["O", 0.5922, 0.5236, 0.1566], ["Al", 0.3122, 0.7662, 0.5875], ["Al", 0.6312, 0.3923, 0.2088], ["O", 0.4578, 0.0746, 0.2145], ["O", 0.6057, 0.379, 0.3519], ["O", 0.9385, 0.4876, 0.8403], ["O", 0.1766, 0.4661, 0.9115], ["O", 0.3007, 0.8735, 0.23], ["Al", 0.8027, 0.7864, 0.9367], ["Zn", 0.3739, 0.7869, 0.9874], ["O", 0.3551, 0.8852, 0.5229], ["O", 0.8098, 0.1364, 0.0531], ["O", 0.6985, 0.0917, 0.7042], ["Zn", 0.736, 0.9381, 0.72], ["Al", 0.6338, 0.5926, 0.8458], ["O", 0.714, 0.9989, 0.2191], ["Zn", 0.1017, 0.3727, 0.022], ["O", 0.8166, 0.2005, 0.3376], ["O", 0.5665, 0.2751, 0.1558], ["O", 0.7265, 0.279, 0.5464], ["Zn", 0.3983, 0.6099, 0.8205], ["Al", 0.2342, 0.5645, 0.0144], ["O", 0.2668, 0.9998, 0.7219], ["O", 0.4221, 0.2769, 0.4458], ["O", 0.4575, 0.0906, 0.8106], ["Zn", 0.7367, 0.9974, 0.0339], ["Zn", 0.9624, 0.9071, 0.7778], ["O", 0.979, 0.9159, 0.6136], ["Al", 0.2548, 0.3783, 0.7823], ["Al", 0.0836, 0.1902, 0.1953], ["O", 0.7374, 0.8431, 0.0492], ["O", 0.5268, 0.4537, 0.5475], ["Zn", 0.5935, 0.7297, 0.3721], ["Al", 0.2454, 0.1747, 0.9805], ["O", 0.5637, 0.2735, 0.7349], ["O", 0.0438, 0.7165, 0.2468], ["O", 0.1056, 0.8946, 0.4097], ["Al", 0.4615, 0.0531, 0.9527], ["Al", 0.5806, 0.0157, 0.2733], ["Al", 0.9114, 0.396, 0.1586], ["O", 0.1594, 0.4856, 0.1347], ["Al", 0.0594, 0.6483, 0.3759], ["Zn", 0.314, 0.0235, 0.2718], ["Al", 0.429, 0.7999, 0.2338], ["O", 0.2038, 0.6674, 0.3805], ["Al", 0.0143, 0.058, 0.6241], ["O", 0.289, 0.6723, 0.9238], ["O", 0.0139, 0.318, 0.2427], ["O", 0.5845, 0.0985, 0.3941], ["Al", 0.2896, 0.2352, 0.3605], ["O", 0.7721, 0.7872, 0.6463], ["O", 0.6773, 0.4715, 0.7803], ["Al", 0.5567, 0.1285, 0.7162], ["O", 0.4231, 0.9165, 0.9335], ["O", 0.4901, 0.0849, 0.5949], ["Al", 0.4782, 0.403, 0.4158], ["Al", 0.6329, 0.7649, 0.6548], ["O", 0.5709, 0.7515, 0.5248], ["Zn", 0.7167, 0.8348, 0.2028], ["Al", 0.0743, 0.5099, 0.8061], ["O", 0.7231, 0.7027, 0.2865], ["O", 0.337, 0.0957, 0.4214], ["O", 0.457, 0.7285, 0.1111], ["Zn", 0.2532, 0.009, 0.5443], ["O", 0.3689, 0.4656, 0.7674], ["O", 0.3592, 0.7594, 0.7291], ["O", 0.3477, 0.2851, 0.2337], ["O", 0.1152, 0.0914, 0.5287], ["Zn", 0.5006, 0.9202, 0.5593], ["O", 0.8021, 0.5316, 0.5872], ["O", 0.5447, 0.8753, 0.2823], ["O", 0.2161, 0.0435, 0.9452], ["O", 0.1514, 0.2287, 0.0753], ["O", 0.3867, 0.1631, 0.0261], ["O", 0.9996, 0.0818, 0.2323], ["Zn", 0.5013, 0.6055, 0.5945], ["Al", 0.339, 0.6194, 0.3966], ["O", 0.1934, 0.1432, 0.2852], ["O", 0.9864, 0.7079, 0.4874], ["Zn", 0.8449, 0.2582, 0.9482], ["Zn", 0.6909, 0.4338, 0.5478], ["Zn", 0.6773, 0.2285, 0.3961], ["O", 0.8034, 0.2862, 0.7696], ["O", 0.7757, 0.4117, 0.2039], ["O", 0.5757, 0.6575, 0.7268], ["Zn", 0.3051, 0.4401, 0.2095], ["Zn", 0.8347, 0.4626, 0.7273], ["O", 0.0326, 0.5187, 0.3253], ["O", 0.2502, 0.2571, 0.8629], ["O", 0.0837, 0.6521, 0.8091], ["O", 0.5219, 0.5925, 0.9334], ["O", 0.3608, 0.5218, 0.0827], ["O", 0.299, 0.2883, 0.6579], ["Zn", 0.313, 0.1534, 0.7464], ["O", 0.5951, 0.0659, 0.9971], ["Zn", 0.8543, 0.6766, 0.5658], ["Zn", 0.2023, 0.7425, 0.7663], ["O", 0.9334, 0.7328, 0.9662], ["Al", 0.4882, 0.5877, 0.0747], ["Al", 0.4407, 0.2063, 0.1555], ["O", 0.1093, 0.8569, 0.8594], ["O", 0.8998, 0.1418, 0.5944], ["Zn", 0.7509, 0.5746, 0.2051], ["O", 0.4371, 0.6977, 0.3334], ["O", 0.9461, 0.3416, 0.0301], ["Al", 0.0585, 0.8283, 0.529], ["O", 0.1713, 0.7815, 0.6094], ["Al", 0.7833, 0.1973, 0.6559], ["O", 0.0054, 0.3433, 0.4916], ["Al", 0.4663, 0.14, 0.4662], ["Zn", 0.653, 0.2027, 0.0422], ["O", 0.198, 0.3395, 0.408], ["O", 0.0431, 0.0526, 0.7668], ["O", 0.8236, 0.8987, 0.847], ["O", 0.6901, 0.3224, 0.9542], ["O", 0.7465, 0.6569, 0.9037], ["O", 0.1234, 0.6636, 0.0465], ["Zn", 0.4449, 0.3672, 0.6634]]}, "run_times": ["r²SCAN and HSE06 on the channel's crystal in our DFT code (4 atoms): 11 s on 16 vCPUs (Intel Xeon).", "melt, quench and vibrations of the glass with PET-MAD, 6 runs (135 atoms): 1,698 to 4,208 s each on 4 vCPUs (AMD EPYC, Intel Xeon).", "r²SCAN relaxation of the glass in our DFT code, 6 runs (135 atoms): 118 to 865 s each on 16 vCPUs (AMD EPYC, Intel Xeon).", "levels of the glass in our DFT code, once with HSE06 and twice with dielectric-dependent PBE0, 6 runs (135 atoms): 339 to 530 s each on 16 vCPUs (AMD EPYC).", "melt and quench of the insulator on the channel with PET-MAD, 10 runs (312 atoms): 685 to 1,460 s each on 16 vCPUs (AMD EPYC, Intel Xeon).", "r²SCAN relaxation of the stack in our DFT code, 10 runs (402 atoms): 312 to 568 s each on 16 vCPUs (AMD EPYC, Intel Xeon)."]}